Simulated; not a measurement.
{"formula": "CsK2Ga9", "space_group": "I-4m2", "property": "relaxed structure and formation energy", "method": {"name": "r²SCAN", "program": "dft", "known_error": "On alloys and other crystals with few anions or none in our tests, it missed measured formation enthalpies by 0.05 eV per atom and volumes by 1.5% on average. Its competing phases and elements may have used any of our builds. Put on one zero, their energies agreed within 0.13 meV per atom in nine of ten, but about one magnetic run in fifty ended in another state."}, "notes": ["A learned potential took the relaxation's first steps, and DFT finished it. No distortion of lower symmetry was looked for, except any that an order of spins or orbitals brings, so the crystal may be unstable against one.", "The hull is built from a list of measured and predicted phases of these elements, in the same method. Most of those were relaxed by a learned potential and then loosely by DFT, which in a few left the potential's cell as it was.", "A label such as Ga1 counts that element's sites, in the structure's order.", "The formation energy is relative to bcc Cs, bcc K and α-Ga.", "Our list of phases has no other structure of this formula, so none was compared."], "caution": "Some of these results are doubtful; see the notes after them.", "structure": {"cell": {"a": 6.239, "c": 15.131}, "sites": [["Cs", "2a", 0, 0, 0], ["K", "4f", 0, 0.5, 0.1271], ["Ga", "2b", 0, 0, 0.5], ["Ga", "8i", 0.2064, 0, 0.2239], ["Ga", "8i", 0.3047, 0, 0.39]], "relaxed_in": "r²SCAN", "before_relaxation": {"source": "a calculated one from the Open Quantum Materials Database", "space_group": "I-4m2", "cell": {"a": 6.347, "c": 15.276}, "sites": [["Cs", "2a", 0, 0, 0], ["K", "4f", 0, 0.5, 0.1287], ["Ga", "2b", 0, 0, 0.5], ["Ga", "8i", 0.2083, 0, 0.2246], ["Ga", "8i", 0.3057, 0, 0.3906]]}}, "values": {"formation_energy_eV_per_atom": -0.219, "energy_above_hull_meV_per_atom": 10, "cohesive_energy_eV_per_atom": 2.55, "band_gap_eV": 0.27, "gap_is_direct": false, "least_direct_gap_eV": 0.43, "density_g_per_cm3": 4.73, "volume_Å3_per_atom": 24.54, "magnetic_order": "none", "dimensions_of_bonding": 3, "is_polar": false, "nearest_neighbours_Å": {"Ga–Ga": 2.44, "Cs–Ga": 3.62, "K–Ga": 3.66}, "neighbours": {"Cs": "12 Ga (4 at 3.62 and 8 at 3.74 Å) and 4 K at 3.67 Å", "K": "16 Ga at 3.66 to 4.06 Å, 2 Cs at 3.67 Å and 1 K at 3.72 Å", "Ga1": "4 Ga at 2.53 Å and 4 K at 3.67 Å", "Ga2": "6 Ga at 2.58 to 2.80 Å, 1 Cs at 3.62 Å and 4 K (2 at 3.68 and 2 at 4.06 Å) [2 more Ga at 3.66 to 3.95 Å]", "Ga3": "5 Ga at 2.44 to 2.80 Å, 3 K (2 at 3.66 and 1 at 3.79 Å) and 2 Cs at 3.74 Å"}, "lowest_mixture_of_other_formulas": [{"formula": "KGa3", "space_group": "I-4m2", "share_of_atoms": 0.667, "formation_energy_eV_per_atom": -0.23, "structure_is_from": "the Materials Project"}, {"formula": "CsGa3", "space_group": "I-4m2", "share_of_atoms": 0.333, "formation_energy_eV_per_atom": -0.226, "structure_is_from": "the Materials Project"}], "energy_above_that_mixture_meV_per_atom": 10}, "notes_on_the_results": {"notes": ["With a gap as narrow as this crystal's, r²SCAN can put the wrong valley lowest, as it does in Ge.", "The relaxed crystal is itself among the listed phases, one from OQMD.", "No moments survive from a start with parallel spins.", "The band gap is indirect, from a point near k = (0.39, 0.39, 0.27) to the zone-boundary point k = (0.5, 0.5, 0). At their nearest, the two edges' k-points lie 0.20 Å⁻¹ apart. The least direct gap lies at a point near k = (0.41, 0.41, 0). Here k is in the reciprocal axes of the conventional cell.", "In r²SCAN, a gap as narrow as this crystal's is often half the real one, or less."]}, "run_times": {"relaxation_and_ground_state": ["The learned potential PET-MAD, first guess at the structure, which DFT may not use (12 atoms): 10 s on 4 vCPUs (AMD EPYC).", "r²SCAN single point, 2 runs (12 atoms): 9 s (32 k-points, spin-polarised) and 20 s (147 k-points) on 4 vCPUs.", "r²SCAN relaxation (12 atoms, 75 k-points, 6 steps): 33 s on 4 vCPUs (Intel Xeon).", "r²SCAN single point with band energies, 3 runs (12 atoms, 75 k-points): from 9 s (bands at 58 k-points) to 22 s (bands at 77 k-points) on 16 vCPUs, summing to 45 s.", "r²SCAN single point with band energies, 2 runs (12 atoms, 75 k-points): 9 s (bands at 24 k-points) and 18 s (bands at 12 k-points) on 4 vCPUs.", "Together these used 19 vCPU-minutes."]}}